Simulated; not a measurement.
{"formula": "NiPtSnO6", "space_group": "P4_2nm", "property": "magnetic ground state among collinear orders", "method": {"name": "r²SCAN+U (U = 2.4 eV on Ni)", "program": "dft", "known_error": "On oxides and halides with a U in our tests, it told rightly whether a magnet has a net moment or is an antiferromagnet in 158 of 184, missed measured ordered moments by 0.3 μB on average, and gave an order to 10 of 11 that really have none. Its competing phases and elements may have used one too. Put on one zero, their energies agreed within 0.13 meV per atom in nine of ten, but about one magnetic run in fifty ended in another state."}, "notes": ["The moments are spins alone, and a site's is that within a sphere whose radius is about 0.4 of its atom's shortest bond.", "A label such as O1 counts that element's sites, in the structure's order.", "The values with spin–orbit coupling rest on a further run, with no atom moved and the spins started along c. All the others leave it out.", "The magnetic orders were compared without spin–orbit coupling, which is strong on Pt, and can change which is lowest."], "caution": "Some of these results are doubtful; see the notes after them.", "structure": {"cell": {"a": 4.595, "c": 9.411}, "sites": [["Ni", "2a", 0, 0, 0], ["Pt", "2a", 0, 0, 0.335], ["Sn", "2a", 0, 0, 0.668], ["O", "4c", 0.1875, 0.1875, 0.1702], ["O", "4c", 0.1945, 0.1945, 0.4943], ["O", "4c", 0.204, 0.204, 0.8357]], "relaxed_in": "r²SCAN+U (U = 2.4 eV on Ni)", "starting_structure": "a calculated one from the Alexandria database"}, "values": {"magnetic_order": "antiferromagnetic", "kind_of_order_is_decided_in_this_method": true, "net_moment_μB_per_formula_unit": 0.0, "site_moments_μB": {"Ni": [1.58, -1.58], "Pt": [0.45, -0.45], "O1": [0.07, -0.07], "O2": [0.11, -0.11], "O3": [0.16, -0.16]}, "with_spin_orbit": {"sizes_of_spin_moments_μB": {"Ni": 1.58, "Pt": 0.39, "O": 0.1}}, "without_it_on_the_same_k_points": {"sizes_of_spin_moments_μB": {"Ni": 1.58, "Pt": 0.45, "O": 0.11}}, "list_of_orders": [{"order": "the ground state's order (spins opposed in none of the Ni–Pt pairs at 3.15 Å, half at 3.61 Å and half of the Ni–Ni pairs at 5.72 Å)", "energy_meV_per_magnetic_atom": -16.9}, {"order": "parallel spins", "energy_meV_per_magnetic_atom": 0}, {"order": "spins opposed in all of the Ni–Pt pairs at 3.15 Å, none at 3.61 Å and all of the Ni–Ni pairs at 5.72 Å", "energy_meV_per_magnetic_atom": 4.2}, {"order": "Ni opposed to Pt (spins opposed in all of the Ni–Pt pairs at 3.15 Å, all at 3.61 Å and none of the Ni–Ni pairs at 5.72 Å)", "energy_meV_per_magnetic_atom": 4.5}]}, "ground_state": {"method": "r²SCAN+U", "program": "dft", "energy_above_hull_meV_per_atom": 89}, "notes_on_the_results": {"notes": ["By their coarse meshes of k-points, the list's energies can be several meV off.", "Spins are parallel out to 3.15 Å, and opposed in half of the Ni–Pt pairs at 3.60 Å and in all of the Ni–Ni pairs at 4.59 Å.", "This is the lowest state found from 16 collinear starts. The list's distances and energies, per Ni or Pt atom, are from rougher runs with fewer k-points, on the structure relaxed from parallel spins. With the two compared states relaxed and with the full k-points, this state lies 21 meV per Ni or Pt atom below parallel spins. The list leaves out further states, from +4.9 up.", "The electrons with a U may settle in several states, and this is the lowest that a search found in this cell.", "The crystal comes out as a metal with its U, which suits insulators: a U favours moments, and an order of charges or orbitals that would open a gap can be missed."]}}